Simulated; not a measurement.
{"formula": "MnIr4", "space_group": "I4/m", "property": "relaxed structure and formation energy", "method": {"name": "r²SCAN", "program": "dft", "known_error": "On magnetic metals in our tests, it missed measured formation enthalpies by 0.08 eV per atom and volumes by 2% on average. Its competing phases and elements may have used one too. Put on one zero, their energies agreed within 0.13 meV per atom in nine of ten, but about one magnetic run in fifty ended in another state."}, "notes": ["A learned potential took the relaxation's first steps, and DFT finished it. No distortion of lower symmetry was looked for, except any that an order of spins or orbitals brings, so the crystal may be unstable against one.", "The values with spin–orbit coupling rest on a further run, with no atom moved and the spins started along c. All the others leave it out.", "The hull is built from a list of measured and predicted phases of these elements, in the same method. Most of those were relaxed by a learned potential and then loosely by DFT, which in a few left the potential's cell as it was.", "In our tests the cohesive energies of 22 transition metals missed by 0.4 eV per atom on average, and a compound carries its elements' errors in proportion.", "The states at the Fermi level are averaged over about 0.1 eV.", "The formation energy is relative to antiferromagnetic δ-Mn (lower in r²SCAN than its usual form) and fcc Ir.", "Our list of phases has no other structure of this formula, so none was compared.", "A non-collinear magnetic order, of which none was calculated, may be lower.", "r²SCAN can give a metal moments that are too large, or that the real one lacks, and can choose the wrong order."], "values": {"formation_energy_eV_per_atom": -0.193, "energy_above_hull_meV_per_atom": 17, "cohesive_energy_eV_per_atom": 6.54, "band_gap_eV": 0.0, "states_at_fermi_level_per_eV_per_atom": 0.77, "unenhanced_sommerfeld_coefficient_mJ_per_K2_per_mol_of_atoms": 1.81, "density_g_per_cm3": 19.52, "volume_Å3_per_atom": 14.02, "magnetic_order": "antiferromagnetic", "kind_of_order_is_decided_in_this_method": true, "net_moment_μB_per_formula_unit": 0.0, "formation_energy_with_spin_orbit_eV_per_atom": -0.197, "band_gap_with_spin_orbit_eV": 0.0, "states_at_fermi_level_with_spin_orbit_per_eV_per_atom": 0.78, "dimensions_of_bonding": 3, "is_polar": false, "nearest_neighbours_Å": {"Mn–Ir": 2.69}, "neighbours": {"Mn": "12 Ir (4 at 2.69 and 8 at 2.72 Å) [cuboctahedron]", "Ir": "3 Mn (1 at 2.69 and 2 at 2.72 Å) and 9 Ir at 2.69 to 2.72 Å [cuboctahedron]"}, "shortest_distances_of_other_pairs_Å": {"Mn–Mn": 3.84}, "lowest_mixture_of_other_formulas": [{"formula": "MnIr7", "space_group": "Fm-3m", "share_of_atoms": 0.8, "formation_energy_eV_per_atom": -0.144, "structure_is_from": "Alexandria"}, {"formula": "MnIr", "space_group": "P4/mmm", "share_of_atoms": 0.2, "formation_energy_eV_per_atom": -0.471, "structure_is_by_analogy": true}], "energy_above_that_mixture_meV_per_atom": 17}, "structure": {"cell": {"a": 6.044, "c": 3.837}, "sites": [["Mn", "2a", 0, 0, 0], ["Ir", "8h", 0.1986, 0.3976, 0]], "relaxed_in": "r²SCAN", "before_relaxation": {"source": "a calculated one, made by putting other elements into a structure from the Materials Project or the Crystallography Open Database and relaxing it with the learned potential PET-OMat", "space_group": "I4/m", "cell": {"a": 6.06, "c": 3.849}, "sites": [["Mn", "2a", 0, 0, 0], ["Ir", "8h", 0.1999, 0.3981, 0]]}}, "notes_on_the_results": {"notes": ["The relaxed crystal is itself among the listed phases, one from Alexandria."]}, "run_times": {"relaxation_and_ground_state": ["r²SCAN single point, 10 runs (spin-polarised): from 5 s (5 atoms, 160 k-points) to 37 s (10 atoms, 384 k-points, light settings) on 4 vCPUs, summing to 2.9 min.", "r²SCAN single point (20 atoms, 192 k-points, spin-polarised, light settings): 8 s on 16 vCPUs (AMD EPYC).", "r²SCAN relaxation (5 atoms, 648 k-points, spin-polarised, 6 steps): 8 s on 16 vCPUs (Intel Xeon).", "r²SCAN relaxation (10 atoms, 252 k-points, spin-polarised, 5 steps): 18 s on 4 vCPUs (Intel Xeon 6975P-C).", "r²SCAN single point with band energies (10 atoms, 576 k-points, bands at 218 k-points, spin-polarised): 12 s on 16 vCPUs (AMD EPYC).", "r²SCAN single point with density of states (10 atoms, 128 k-points, 1,024-point k-mesh for the density of states, spin-polarised): 32 s on 4 vCPUs (Intel Xeon 6975P-C).", "r²SCAN+SOC single point with density of states (10 atoms, 128 k-points, 1,024-point k-mesh for the density of states): 85 s on 16 vCPUs (AMD EPYC).", "Together these used 45 vCPU-minutes."]}}